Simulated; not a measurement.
{"formula": "LaVO4", "space_group": "I4_1/a", "property": "large polarons", "method": {"name": "r²SCAN, by Fröhlich's model and Feynman's solution of it, from the band masses, the Born charges and the vibrations at Γ", "program": "dft", "known_error": "In our tests on six simple semiconductors and halides, the electrons' coupling lay within 20% of the value that follows from measurements in five (listed by Devreese, arXiv:cond-mat/0004497) and was half of it in CuCl (whose measured phonon we took from memory), and holes, edges of d or f bands and compounds of Pb, Bi or Po weren't tested."}, "notes": ["Masses are in electron masses, at the polar phonons' energy from each band edge, and α is the Fröhlich coupling. The model leaves out short-range forces, which can trap a carrier whatever its α.", "Here k is in the reciprocal vectors of the cell that is given.", "The remaining notes are on the crystal's structure and ground state.", "In our tests on thirteen oxides of pentavalent V, the gap in r²SCAN was from 13% narrower than the measured one to 30% wider, and more often wider."], "caution": "The crystal's structure or ground state is in some doubt; see the notes after the results.", "structure": {"origin_choice": 2, "cell": {"a": 5.199, "c": 11.951}, "sites": [["La", "4a", 0, 0.25, 0.125], ["V", "4b", 0, 0.25, 0.625], ["O", "16f", 0.1269, 0.0022, 0.7025]], "relaxed_in": "r²SCAN", "starting_structure": "a guess, made by putting other elements into a known structure and scaling its cell"}, "values": {"electron_frohlich_coupling": 4.4, "electron_polaron_binding_meV": 266, "electron_polaron_mass_m_e": 8.3, "hole_frohlich_coupling": 5.44, "hole_polaron_binding_meV": 335, "hole_polaron_mass_m_e": null, "mean_longitudinal_polar_phonon_meV": 57}, "ground_state": {"method": "r²SCAN", "program": "dft", "energy_above_hull_meV_per_atom": 18, "magnetic_order": "none"}, "notes_on_the_results": {"notes": ["ε∞ is 4.49 and ε₀ is 17.7, and 1/ε∞ − 1/ε₀, as a mean over directions, is 0.166. The longitudinal polar modes that screen most lie between 29 and 113 meV. One mean stands for them only roughly.", "Electrons, at a point near k = (0, 0, 0.89): the conductivity mass is 2.6, and α uses ⟨√m⟩² = 2.7, over 2 bands. Summed over the polar modes, α is 4.40, and with a mean phonon of 57 meV the length √(ħ/2mω) is 5.0 Å. The polaron is bound by 266 meV, and its mass is 8.3. The bands' mixing, which is left out, would make the polaron heavier. By direction and band, the masses run from about 1.4 to 4.5 or more, so one mass stands for them only roughly. So heavy a carrier, with so short a length, may really be a small polaron, which this model doesn't describe. Another valley at a point near k = (0.38, 0.58, 0), 0.06 eV further from the gap, is left out.", "Holes, at Γ: the conductivity mass is 3.9, and α uses ⟨√m⟩² = 4.1, over 2 bands. Summed over the polar modes, α is 5.44, and with a mean phonon of 57 meV the length √(ħ/2mω) is 4.1 Å. The polaron is bound by 335 meV, and its mass is 25. With the band's anisotropy, the coupling is taken to add to the polaron's mass as α = 5.89 would in a round band. The bands' mixing, which is left out, would make the polaron heavier. By direction and band, the masses run from about 1.1 to 10 or more, so one mass stands for them only roughly. The polaron's mass counts as no value, since at so strong a coupling it rises steeply with any error in α, and the carrier may trap itself. Another valley at a point near k = (0.36, 0.12, 1), 0.08 eV further from the gap, is left out.", "The remaining notes are on the crystal's structure and ground state.", "The crystal's relaxation began in space group C2/c with 12 atoms in the primitive cell, and ended within 0.03 Å of the higher symmetry of space group I4_1/a.", "The crystal lies 18 meV per atom above another structure of this formula, one from the Materials Project in space group I4_1/amd.", "Another structure of this formula, a measured one (COD 2300278) in space group P2_1/c, lies 8 meV per atom below the crystal."]}, "run_times": {"this_property": ["r²SCAN DFPT Γ-point phonons, permittivity and Born charges with their ground state (12 atoms, 75 k-points, further k-points of its own for the field's response): 15 s on 16 vCPUs (AMD EPYC).", "r²SCAN single point with band energies, 9 runs (12 atoms, 75 k-points): from 4 s to 12 s (both of those: bands at 15 k-points) on 4 vCPUs, summing to 74 s.", "Together these used 8.9 vCPU-minutes."]}}